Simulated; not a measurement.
{"formula": "Pt6Cu5Si", "space_group": "Cmmm", "property": "plasma frequency and Fermi velocity", "method": {"name": "r²SCAN", "program": "The DFT code and BoltzTraP2 26.3.1", "known_error": "In our tests on 28 metals, its plasma frequencies missed the measured ones by 13% in the median and were mostly too high, most of all in the magnets Fe and FeSn, at 1.7 and 2.6 times the measured."}, "notes": ["BoltzTraP2 interpolated the bands from 3860 irreducible k-points. The sums over the Fermi surface are at 300 K, without spin–orbit coupling. The plasma frequency is Drude's, unscreened. All electrons are taken to have one mean free path λ, which isn't calculated. Correlations that make electrons heavier are left out."], "caution": "The crystal's structure or ground state is in some doubt; see the notes after the results.", "structure": {"cell": {"a": 3.976, "b": 11.93, "c": 6.788}, "sites": [["Pt", "4k", 0, 0, 0.2721], ["Pt", "8n", 0, 0.3369, 0.252], ["Cu", "2b", 0.5, 0, 0], ["Cu", "4i", 0, 0.1645, 0], ["Cu", "4j", 0, 0.1761, 0.5], ["Si", "2c", 0.5, 0, 0.5]], "relaxed_in": "r²SCAN", "starting_structure": "a calculated one from the Alexandria database"}, "values": {"plasma_frequency_eV": 5.8, "rms_fermi_velocity_1e5_m_per_s": 6.94, "resistivity_times_mean_free_path_1e-16_ohm_m2": 10.7, "lowest_plasma_frequency_eV": 5.19, "highest_plasma_frequency_eV": 6.48, "resistivity_times_mean_free_path_along_best_axis_1e-16_ohm_m2": 9.04, "resistivity_times_mean_free_path_along_worst_axis_1e-16_ohm_m2": 12.6}, "ground_state": {"method": "r²SCAN", "program": "dft", "energy_above_hull_meV_per_atom": 11, "magnetic_order": "none"}, "notes_on_the_results": {"notes": ["The plasma frequency is 6.48 eV along c, 5.66 along a and 5.19 along b, with a root mean square of 5.80. On their own k-mesh, these sums have 0.36 states per eV and atom at the Fermi level.", "The resistivity times λ is 9.04 × 10⁻¹⁶ Ω m² along c, 11.0 along a and 12.6 along b, with a harmonic mean of 10.7.", "The remaining notes are on the crystal's structure and ground state.", "The crystal lies 11 meV per atom above another structure of this formula, one built by analogy with a form of Pt₆Cu₅Sn, in space group Immm."]}, "run_times": {"this_property": ["r²SCAN single point with band energies, 14 runs (12 atoms, 300 k-points): from 12 s (bands at 99 k-points) to 38 s (bands at 772 k-points) on 16 vCPUs (AMD EPYC), summing to 5.8 min.", "BoltzTraP2, band interpolation and Boltzmann transport, 4 runs (12 atoms): from 10 s (10 bands, 99 irreducible k-points) to 16 s (9 bands, 1,428 irreducible k-points) on 4 vCPUs (Intel Xeon), summing to 49 s.", "BoltzTraP2, band interpolation and Boltzmann transport (12 atoms, 10 bands, 3,860 irreducible k-points): 80 s on 32 vCPUs (AMD EPYC).", "Together these used 2.3 vCPU-hours."]}}